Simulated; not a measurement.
{"formula": "CuFeSe2", "space_group": "P-42m", "property": "relaxed structure and ground state", "method": {"name": "r²SCAN+D3", "program": "dft", "in_general": "The crystal is relaxed with density functional theory in a plane-wave PAW code, using r²SCAN+D3, with spin. That is r²SCAN, a meta-GGA functional, with the D3(BJ) correction for dispersion forces. DFT starts from a learned potential's guess (PET-MAD or PET-OMat) where that lies near the starting structure, and from the starting structure too where the guess goes far. A few collinear magnetic orders are tried wherever a moment survives, and the relaxation keeps the starting symmetry unless such an order lowers it. All this is at 0 K, for perfectly ordered crystals, without zero-point energy, spin–orbit coupling or a Hubbard U. D3 adds an attraction between pairs of atoms, whose strength goes by their elements and their numbers of neighbours. It is used with Becke–Johnson damping and without its three-body term. D4 has one, but its pair terms differ too, since they depend on charges and have other fitted numbers. In the binding between layers, chains or molecules, that difference outweighed the triples in about half of 38 crystals that we compared. For some elements the pairs' strength can change abruptly with the number of neighbours, which put steps of up to 75 meV per atom in the energies of their measured crystals as we scaled the cells. Such steps turned up with Cr, Mn, Fe, Co, Ni, Ge, Mo, Tc, Ru, Pd, In, Sn, W, Re, Tl and Pb, though seldom with some of them.", "caveats": ["X-rays barely tell Cu from Fe. Here Fe is on two sites in equal numbers, as Mössbauer spectra show. The structure was published in P-42c, but lies within 0.1 Å of one in P-42m with half the cell."]}, "notes": ["The dispersion term of r²SCAN+D3 can change abruptly with an atom's number of neighbours. As we scaled measured crystals' cells, this put steps of up to 43 meV per atom in the energies of some with Fe. We didn't check this crystal or its elements' references for such a step. One could make its cell and energy wrong."], "caution": "Some of these results are doubtful; see the notes after them.", "values": {"volume_Å3_per_atom": 20.74, "density_g_per_cm3": 5.55, "formation_energy_eV_per_atom": -0.368, "band_gap_eV": 0.57, "least_direct_gap_eV": 0.82, "magnetic_order": "antiferromagnetic", "net_spin_moment_μB_per_formula_unit": 0.0, "largest_atomic_spin_moment_μB": 3.25}, "structure": {"cell": {"a": 5.472, "c": 5.542}, "sites": [["Cu", "2e", 0.5, 0, 0], ["Fe", "1a", 0, 0, 0], ["Fe", "1c", 0, 0, 0.5], ["Se", "4n", 0.2507, 0.2507, 0.2565]], "relaxed_in": "r²SCAN+D3", "starting_structure": "a guess, made by exchanging Cu and Fe in an entry of the Crystallography Open Database", "before_relaxation": {"space_group": "P-42c", "cell": {"a": 5.53, "c": 11.049}, "sites": [["Fe", "2a", 0, 0, 0.25], ["Fe", "2e", 0, 0, 0], ["Cu", "4m", 0, 0.5, 0.0001], ["Se", "8n", 0.2487, 0.2597, 0.1254]]}}, "notes_on_the_results": {"notes": ["Relaxed CuFeSe₂: space group P-42m, 8 atoms in the primitive cell, 20.74 Å³ per atom, 5.55 g/cm³", "The crystal began in space group P-42c with 16 atoms in the primitive cell, and ended within 0.03 Å of this higher symmetry.", "Neighbours: Cu has 4 Se at 2.40 Å and 2 Fe at 2.74 Å [CuSe₄ tetrahedron]. Fe1 has 4 Se at 2.40 Å, 4 Cu at 2.74 Å and 2 Fe at 2.77 Å [FeSe₄ tetrahedron]. Fe2 has 4 Se at 2.36 Å and 2 Fe at 2.77 Å [FeSe₄ tetrahedron]. Se has 2 Fe at 2.36 and 2.40 Å and 2 Cu at 2.40 Å. The shortest Cu–Cu distance is 3.87 Å.", "DFT ends in this structure both from the starting structure and from a learned potential's guess.", "Formation energy: −0.368 eV per atom, from fcc Cu (space group Fm-3m), ferromagnetic bcc Fe (space group Im-3m) and trigonal Se (space group P3_121).", "D3's coefficients for Fe aren't steady in this crystal. As its lengths go from 85% to 102%, their change moves D3's energy by 18.0 meV per atom, by the program s-dftd3. In our tests of HSE06+D3, crystals in which it moved by over 8 meV per atom typically came out 2% larger in volume than in r²SCAN+rVV10, and others 3% smaller. So this cell and its energy may be false.", "Magnetism: antiferromagnetic, with no net moment. Spins are opposed in all of the Fe1–Fe2 pairs at 2.77 Å. The spins form alternating (102) layers, 2.5 Å apart. The moments within atomic spheres, whose radii are about 0.4 of each atom's shortest bond and so grow with it, are Fe2 ±3.25; Fe1 ±3.16; Cu ±0.05 and 0.00 μB.", "This is the lowest state found from 16 collinear starts. On the structure relaxed from parallel spins, rougher runs with fewer k-points give the states these energies in meV per Fe, by the share of pairs that are opposed: this order (all of Fe1–Fe2 at 2.67 Å, none of Fe2–Fe2 at 5.35 Å and half at 5.50 Å), −283; all of Fe1–Fe2 at 2.67 Å, none of Fe2–Fe2 at 5.35 Å and all at 5.50 Å, −279; all of Fe1–Fe2 at 2.67 Å, none of Fe2–Fe2 at 5.35 Å and none at 5.50 Å, −278; parallel, 0. With each relaxed and with the full k-points, this state lies 355 meV per Fe below parallel spins. The list leaves out further states, from −140 up. In the list, the state at 0 is a metal.", "Band gap (r²SCAN+D3): 0.57 eV, indirect. The least direct gap is 0.82 eV. That is in the zone of the magnetic cell, which is twice as large as the crystal's primitive cell and folds its bands."], "on_the_method": {"caveats": ["D3's coefficients for Fe aren't steady in this crystal. As its lengths go from 85% to 102%, their change moves D3's energy by 18.0 meV per atom, by the program s-dftd3. In our tests of HSE06+D3, crystals in which it moved by over 8 meV per atom typically came out 2% larger in volume than in r²SCAN+rVV10, and others 3% smaller. So this cell and its energy may be false.", "D3's coefficients change steeply with this crystal's size, which may have given it a false cell, energy, modulus or magnetic order."]}}, "run_times": {"this_calculation": ["The learned potential PET-OMat, first guess at the structure, which DFT may not use (16 atoms): 8 s on 4 vCPUs (Intel Xeon).", "r²SCAN+D3 single point, 12 runs (16 atoms): from 25 s (32 k-points, spin-polarised) to 92 s (100 k-points, spin-polarised, light settings) on 4 vCPUs (AMD EPYC), summing to 12 min.", "r²SCAN+D3 single point, 12 runs (spin-polarised): from 16 s (16 atoms, 100 k-points, light settings) to 1.7 min (32 atoms, 64 k-points, light settings) on 16 vCPUs, summing to 9.6 min.", "r²SCAN+D3 relaxation, 8 runs: from 17 s (16 atoms, 128 k-points, spin-polarised, 2 steps) to 2.5 min (32 atoms, 32 k-points, spin-polarised, 6 steps) on 16 vCPUs, summing to 7.9 min.", "r²SCAN+D3 single point with band energies, 2 runs (16 atoms, 144 k-points, spin-polarised): 82 s (bands at 11 k-points) and 1.9 min (bands at 108 k-points) on 16 vCPUs (Intel Xeon).", "s-dftd3, D3 dispersion energies at several volumes (16 atoms): 1 s on 4 vCPUs (Intel Xeon).", "Together these used 6.3 vCPU-hours."]}}